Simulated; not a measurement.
{"formula": "Sc4As3", "space_group": "I-43d", "property": "a calculation that gave no result", "of": {"calculation": "magnetocrystalline anisotropy", "settings": {"functional": "r2SCAN", "self-consistent": false}}, "method": {"name": "magnetocrystalline anisotropy, for the crystal as relaxed in r²SCAN", "program": "dft"}, "caution": "The crystal's structure or ground state is in some doubt; see the notes after the results.", "structure": {"cell": {"a": 8.181}, "sites": [["Sc", "16c", 0.0698, 0.0698, 0.0698], ["As", "12a", 0.375, 0, 0.25]], "relaxed_in": "r²SCAN", "starting_structure": "a calculated one, made by putting other elements into a structure from the Materials Project or the Crystallography Open Database and relaxing it with the learned potential PET-OMat"}, "ground_state": {"method": "r²SCAN", "program": "dft", "energy_above_hull_meV_per_atom": 46, "magnetic_order": "ferromagnetic"}, "notes_on_the_results": {"notes": ["No orbital moments are given, since the spins' response to spin–orbit coupling could not be solved. By its cubic symmetry the crystal has no anisotropy of second order.", "The remaining notes are on the crystal's structure and ground state.", "DFT often gives a metal weak moments that the real one lacks, so this one's may not be real."]}, "run_times": {"this_calculation": ["r²SCAN single point with force-theorem magnetic anisotropy, stopped by an error (14 atoms, 6×6×6 k-mesh, spin-polarised): 85 s on 16 vCPUs (AMD EPYC)."]}}